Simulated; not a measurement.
{"formula": "Sc4TiO4Se4", "space_group": "C2/m", "property": "band gap", "method": {"name": "HSE06, without phonons or spin–orbit coupling, but for the values that name the coupling", "program": "dft"}, "notes": ["The change that spin–orbit coupling makes to the gap is from HSE06 made self-consistent with it.", "Coordinates of k are in the reciprocal axes of the conventional cell."], "values": {"band_gap_eV": 0.64, "gap_type": "indirect", "valence_top_at": "zone-boundary point k = (1, 0, −0.5)", "conduction_bottom_at": "Γ", "least_direct_gap_eV": 0.79, "least_direct_gap_at": "Γ", "band_gap_with_spin_orbit_eV": 0.63, "least_direct_gap_with_spin_orbit_eV": 0.73}, "structure": {"cell": {"a": 14.874, "b": 3.518, "c": 9.244, "beta": 117.34}, "sites": [["Sc", "4i", 0.2201, 0, 0.3354], ["Sc", "4i", 0.4705, 0, 0.6617], ["Ti", "2a", 0, 0, 0], ["O", "4i", 0.0542, 0, 0.2337], ["O", "4i", 0.3157, 0, 0.5876], ["Se", "4i", 0.1167, 0, 0.6348], ["Se", "4i", 0.3694, 0, 0.9836]], "relaxed_in": "r²SCAN", "starting_structure": "a calculated one from the Open Quantum Materials Database"}, "ground_state": {"method": "r²SCAN", "program": "dft", "energy_above_hull_meV_per_atom": 47, "band_gap_eV": 0.21, "magnetic_order": "none"}, "notes_on_the_results": {"on_the_method": {"known_error": "In our tests on 27 semiconductors to which it gave under 1 eV, HSE06 missed the measured gap by 0.2 eV on average."}}, "run_times": {"this_property": ["HSE06 single point with band energies, 4 runs (13 atoms): from 33 s (36 k-points, bands at 5 k-points) to 44 s (81 k-points, bands at 5 k-points) on 16 vCPUs (AMD EPYC), summing to 2.6 min.", "HSE06 single point, 2 runs (13 atoms): 43 s (36 k-points) and 1.7 min (81 k-points) on 16 vCPUs (AMD EPYC).", "r²SCAN+SOC single point with band energies (13 atoms, 60 k-points, with a search for the band edges over many further k-points): 15 s on 16 vCPUs (AMD EPYC).", "HSE06+SOC single point with band energies, 2 runs (13 atoms, 36 k-points): 1.8 min (bands at 1 k-point) and 2.1 min (bands at 5 k-points) on 32 vCPUs (AMD EPYC).", "Together these used 3.5 vCPU-hours."]}}